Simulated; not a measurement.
{"formula": "SrCa2WO6", "space_group": "R3", "property": "Bader charges", "method": {"name": "r²SCAN, with Bader's analysis of the density", "program": "our DFT code", "known_error": "In our tests on over 100 crystals, our DFT code's and VASP's mean charges of an element differed by 0.01 e in the median, and by about 0.3 e at most, in perchlorates, where our DFT code's match a calculation with all the electrons."}, "notes": ["A Bader charge is not an oxidation state: in a salt it's usually smaller, and in an alloy it also counts how the atoms share the space.", "Our own script averages the atoms' charges, and gives any maximum of the density on a bond between two like atoms of a non-metal or metalloid to those atoms.", "The values leave out spin–orbit coupling.", "The remaining notes are on the crystal's structure and ground state.", "In a wide-gap oxide of Ti, V, Nb, Ta, Mo or W, the gap in r²SCAN is typically 0 to 15% below the measured edge of absorption, by our tests.", "With spin–orbit coupling a gap in r²SCAN is usually too narrow, so it needn't be nearer the real one than the gap without."], "values": {"mean_charges_e": {"Sr": 1.61, "Ca": 1.59, "W": 3.14, "O": -1.32}, "mean_basin_volumes_Å3": {"Sr": 16.7, "Ca": 12.3, "W": 8.8, "O": 15.4}}, "structure": {"cell": {"a": 5.742, "c": 14.937}, "sites": [["Sr", "3a", 0, 0, 0], ["Ca", "3a", 0, 0, 0.2203], ["Ca", "3a", 0, 0, 0.7256], ["W", "3a", 0, 0, 0.5159], ["O", "9b", 0.0668, 0.3649, 0.1183], ["O", "9b", 0.0734, 0.6706, 0.2679]], "relaxed_in": "r²SCAN", "starting_structure": "a calculated one from the Alexandria database"}, "ground_state": {"method": "r²SCAN", "program": "our DFT code", "energy_above_hull_meV_per_atom": 81, "magnetic_order": "none"}, "run_times": {"this_property": ["Our DFT code, r²SCAN single point with Bader charges (10 atoms, 320 k-points): 19 s on 4 vCPUs (AMD EPYC)."]}}